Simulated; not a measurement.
{"formula": "Ca2PF", "space_group": "Pmmn", "property": "relaxed structure and formation energy", "method": {"name": "r²SCAN", "program": "dft", "known_error": "On compounds other than oxides and halides in our tests, it missed measured formation enthalpies by 0.06 eV per atom and volumes by 1.6% on average. Its competing phases and elements may have used any of our builds. Put on one zero, their energies agreed within 0.13 meV per atom in nine of ten, but about one magnetic run in fifty ended in another state."}, "notes": ["A learned potential took the relaxation's first steps, and DFT finished it. No distortion of lower symmetry was looked for, except any that an order of spins or orbitals brings, so the crystal may be unstable against one.", "The hull is built from a list of measured and predicted phases of these elements, in the same method. Most of those were relaxed by a learned potential and then loosely by DFT, which in a few left the potential's cell as it was.", "A label such as Ca1 counts that element's sites, in the structure's order.", "The formation energy is relative to fcc Ca, black P (measured enthalpies usually start from red P or else from white P, which lies higher) and F₂ molecules.", "Our list of phases has no other structure of this formula, so none was compared.", "The gap in r²SCAN is typically 20 to 30% too narrow, by our tests."], "values": {"formation_energy_eV_per_atom": -2.408, "energy_above_hull_meV_per_atom": 23, "cohesive_energy_eV_per_atom": 4.52, "band_gap_eV": 1.44, "gap_is_direct": false, "least_direct_gap_eV": 1.45, "density_g_per_cm3": 2.55, "volume_Å3_per_atom": 21.2, "magnetic_order": "none", "dimensions_of_bonding": 3, "is_polar": false, "nearest_neighbours_Å": {"Ca–F": 2.31, "Ca–P": 2.88}, "neighbours": {"Ca1": "5 P (1 at 2.94 and 4 at 2.97 Å) [CaP₅ square pyramid]", "Ca2": "4 F (2 at 2.31 and 2 at 2.43 Å) and 2 P at 2.88 Å", "P": "7 Ca (2 at 2.88, 1 at 2.94 and 4 at 2.97 Å)", "F": "4 Ca (2 at 2.31 and 2 at 2.43 Å)"}, "shortest_distances_of_other_pairs_Å": {"Ca–Ca": 3.52}, "lowest_mixture_of_other_formulas": [{"formula": "Ca5P3F", "space_group": "P6_3/mcm", "share_of_atoms": 0.75, "formation_energy_eV_per_atom": -1.826, "structure_is_from": "OQMD"}, {"formula": "CaF2", "space_group": "Fm-3m", "share_of_atoms": 0.25, "formation_energy_eV_per_atom": -4.245, "structure_is_from": "the Materials Project"}], "energy_above_that_mixture_meV_per_atom": 23}, "structure": {"origin_choice": 2, "cell": {"a": 3.884, "b": 4.278, "c": 10.206}, "sites": [["Ca", "2a", 0.25, 0.25, 0.1112], ["Ca", "2b", 0.25, 0.75, 0.3855], ["P", "2a", 0.25, 0.25, 0.8228], ["F", "2a", 0.25, 0.25, 0.4709]], "relaxed_in": "r²SCAN", "before_relaxation": {"source": "a calculated one from the Alexandria database", "space_group": "Pmmn", "origin_choice": 2, "cell": {"a": 3.896, "b": 4.299, "c": 10.306}, "sites": [["Ca", "2a", 0.25, 0.25, 0.1098], ["Ca", "2b", 0.25, 0.75, 0.3829], ["P", "2a", 0.25, 0.25, 0.824], ["F", "2a", 0.25, 0.25, 0.4702]]}}, "notes_on_the_results": {"notes": ["Through its 5 P, Ca1 shares edges with 10 Ca, and corners with 10 Ca (Ca–P–Ca 128 to 154°). Through its 2 P and 4 F, Ca2 shares edges with 8 Ca, and corners with 8 Ca (Ca–F/P–Ca 128 to 138°).", "The relaxed crystal is itself among the listed phases, one from Alexandria.", "No moments survive from a start with parallel spins.", "The band gap is indirect, from the zone-boundary point k = (0, 0, 0.5) to Γ. The least direct gap lies at Γ. Here k is in the reciprocal axes of the conventional cell."]}, "run_times": {"relaxation_and_ground_state": ["The learned potential PET-MAD, first guess at the structure, which DFT may not use (8 atoms): 13 s on 4 vCPUs (AMD EPYC).", "r²SCAN single point, 2 runs (8 atoms): 8 s (60 k-points, spin-polarised) and 11 s (240 k-points) on 4 vCPUs (AMD EPYC).", "r²SCAN relaxation (8 atoms, 60 k-points, 6 steps): 10 s on 4 vCPUs (AMD EPYC).", "r²SCAN single point with band energies, 2 runs (8 atoms, 60 k-points): 9 s (bands at 15 k-points) and 18 s (bands at 95 k-points) on 4 vCPUs (AMD EPYC).", "Together these used 4.6 vCPU-minutes."]}}